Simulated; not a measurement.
{"formula": "Hf2Ni3As3", "space_group": "Pnma", "property": "orbital make-up of the electronic states", "method": {"name": "r²SCAN, with Löwdin's projections of the states", "program": "our DFT code", "known_error": "In our tests on 61 crystals, our DFT code and VASP agreed within 0.05 eV on a centre and 1 point on a share nine times in ten, but another choice of orbitals often changes a share by 10 to 60% of itself, and typically moves a centre by 0.1 eV, or by 0.3 for an early metal's d and 0.7 for a metal's p."}, "notes": ["Our DFT code projects the states on free atoms' orbitals, made orthogonal by Löwdin's method, and our own script averages over energy, so counts and shares are approximate.", "A shell's centre is the mean energy of the middle 80% of its filled states, over all its element's atoms, and its marks are the means around their 10% and 90% points. Its count includes its share of the bonds, so a formally empty shell has one too.", "Energies are from the Fermi level, and states are counted down to −12 eV, or −17 for Hf 5d, As 4s and As 4p. A shell may have gaps between its marks, so its centre is a mean and needn't be a level. Weight in a distant band can pull a mark far out, and the centre too.", "Densities of states are of both spins, and are converged to about 5%, except beside narrow peaks and in dips. Those at the Fermi level are averaged over about 0.1 eV, so beside a steep edge they take in its tail.", "The rest of the states lies in shells that aren't named, such as most elements' outer s, or in no orbital, as between the atoms. Most metals' empty p shells aren't projected on, so their neighbours' counts and shares take in part of that weight.", "These states are calculated without spin–orbit coupling, which would split Hf 5d."], "structure": {"cell": {"a": 12.621, "b": 3.715, "c": 10.311}, "sites": [["Hf", "4c", 0.0051, 0.25, 0.1694], ["Hf", "4c", 0.2893, 0.25, 0.0718], ["Ni", "4c", 0.0154, 0.25, 0.5966], ["Ni", "4c", 0.2838, 0.25, 0.3628], ["Ni", "4c", 0.3346, 0.25, 0.7767], ["As", "4c", 0.1029, 0.25, 0.4001], ["As", "4c", 0.144, 0.25, 0.7593], ["As", "4c", 0.3755, 0.25, 0.5539]], "relaxed_in": "r²SCAN", "starting_structure": "a calculated one from the Materials Project"}, "values": {"filled_shells": {"Hf 5d": {"electrons_per_atom": 3.2, "centre_eV": -3.37, "lower_mark_eV": null, "upper_mark_eV": -0.6}, "Ni 3d": {"electrons_per_atom": 8.9, "centre_eV": -2.32, "lower_mark_eV": -4.3, "upper_mark_eV": -0.9}, "As 4s": {"electrons_per_atom": 1.5, "centre_eV": -12.61, "lower_mark_eV": -13.6, "upper_mark_eV": -9.2}, "As 4p": {"electrons_per_atom": 3.8, "centre_eV": -4.85, "lower_mark_eV": -7.0, "upper_mark_eV": -1.8}}, "states_at_the_fermi_level_per_eV_per_atom": 0.47, "mean_states_per_eV_per_atom_in_ranges_from_the_fermi_level": {"−1.5 to 0 eV": 0.72, "−0.3 to 0 eV": 0.58, "0 to 0.3 eV": 0.35, "0 to 1.5 eV": 0.4}, "shares_at_the_fermi_level_percent": {"Ni 3d": 48, "Hf 5d": 29, "As 4p": 18, "As 4s": 1, "the rest": 4}, "states_at_the_fermi_level_per_eV_per_atom_of_its_element": {"Hf 5d": 0.54, "Ni 3d": 0.61, "As 4s": 0.018, "As 4p": 0.23}}, "ground_state": {"method": "r²SCAN", "program": "our DFT code", "energy_above_hull_meV_per_atom": 0, "magnetic_order": "none"}, "notes_on_the_results": {"notes": ["Part of Hf 5d lies far down, among the s bands, which pull its lower mark down to −9.2 eV, so that isn't given as a value.", "Within 1.5 eV of the Fermi level the density of states, per eV and atom and averaged over about 0.1 eV, is highest (1.50) at the lower end of that range. Within 1.5 eV of the Fermi level it is lowest (0.18) at +0.35 eV."]}, "run_times": {"this_property": ["Our DFT code, r²SCAN single point with density of states (32 atoms, 120 k-points, 756-point k-mesh for the density of states): 5.0 min on 16 vCPUs (AMD EPYC)."]}}